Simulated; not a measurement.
{"formula": "MgCd4Te5", "space_group": "I-4m2", "property": "doping limits", "method": {"name": "r²SCAN+rVV10 supercells of the charged native defects, at one k-point, corrected for their size, and set against HSE06's band edges", "program": "VASP 6.6.1, with our DFT code for the band edges and the permittivity, and pydefect 0.10.1 for the correction", "known_error": "Where two crystals' limits differed by 0.75 eV or more, the one with the lower value had reached the higher measured carrier density in 26 of 26 p-type pairs, mostly against three oxides, and 36 of 47 n-type ones, and in wide gaps the limits can be too hopeful by 0.7 eV or more."}, "notes": ["The limits are from vacancies of Mg, Cd and Te; interstitial Mg, Cd and Te; the antisites Te on Mg, Te on Cd, Mg on Te and Cd on Te. Net charges are in brackets, with any spin. With its electrons paired, each is taken at its usual charges, or, if it has none, at growing charges of both signs, up to one that is too great for it, and beyond 4 only as far as its ions' full charges lead. Unpaired electrons are tried where one of those states has a level for them. A listed state needn't be the defect's stable one anywhere in the gap, and at a high charge may include carriers that the host traps beside it. The supercell has 50 atoms, and its images lie 10.3 Å apart. There, at one mean-value k-point, away from Γ, VASP relaxed 89 defect structures with PBEsol, and then, with r²SCAN+rVV10, each defect's best at each charge that it held. A relaxation stops, often at its first step in the second functional, once it is predicted to gain under 4 meV more in the first or 8 meV in the second, and that gain is counted. One that runs out of steps may have up to 50 meV left. The size correction (after Kumagai and Oba) uses a static permittivity of 9.6 to 9.7 by axis.", "A limit is the Fermi level at which the first of these native defects costs nothing, and says nothing of whether a dopant dissolves or is shallow.", "The remaining notes are on the crystal's structure and ground state.", "The gap in r²SCAN+rVV10 is typically 20 to 30% too narrow, by our tests.", "With spin–orbit coupling a gap in r²SCAN+rVV10 is usually too narrow, so it needn't be nearer the real one than the gap without."], "caution": "Some of these results are doubtful; see the notes after them.", "structure": {"cell": {"a": 4.602, "c": 32.477}, "sites": [["Mg", "2a", 0, 0, 0], ["Cd", "4e", 0, 0, 0.1997], ["Cd", "4e", 0, 0, 0.4009], ["Te", "2c", 0, 0.5, 0.25], ["Te", "4f", 0, 0.5, 0.0484], ["Te", "4f", 0, 0.5, 0.6494]], "relaxed_in": "r²SCAN+rVV10", "starting_structure": "a calculated one, made by putting other elements into a structure from the Materials Project or the Crystallography Open Database and relaxing it with the learned potential PET-OMat"}, "values": {"host_band_gap_eV": 1.86, "p_type_limit_above_valence_band_eV": -0.05, "n_type_limit_below_conduction_band_eV": -0.14, "growth_for_these_limits": "the best for each doping"}, "ground_state": {"method": "r²SCAN+rVV10", "program": "our DFT code", "energy_above_hull_meV_per_atom": 1, "magnetic_order": "none"}, "notes_on_the_results": {"notes": ["Aligned by the mean electrostatic potential, HSE06's valence-band top lies 0.23 eV below r²SCAN+rVV10's, and its conduction-band bottom 0.16 eV above r²SCAN+rVV10's, whose gap is 1.47 eV with the supercell's settings. These values leave out spin–orbit coupling, which narrows the ground state's gap by 0.25 eV. The chemical potentials are bounded by the crystal's competing phases, calculated in our DFT code with r²SCAN+rVV10 at 0 K. Any lower form of its own formula is ignored. These energies put the crystal 1 meV per atom above its competing phases of other formulas, which is within the functional's error, so it is taken as level with them, which narrows the chemical potentials' range or fixes them.", "p-type limit: −0.05 eV, counted from the valence-band top into the gap, and so inside the band. Only with the Fermi level there would interstitial Mg (2+) cost nothing. By HSE06's edges that is too near the edge to tell whether p-type doping is hindered. This is with chemical potentials, counted from the elements at 0 K, of −1.97 eV for Mg, −0.95 eV for Cd and −0.09 eV for Te, in equilibrium with solid CdTe from the Materials Project, solid MgTe from the Materials Project and solid MgTe₂ from the Materials Project.", "In that growth, with the Fermi level at the valence-band top, the formation energies, in the order in which the donors would pin it, are 0.11 eV for interstitial Mg (2+), 0.28 eV for interstitial Cd (2+), 0.85 eV for Te on Cd (2+), 0.90 eV for Te on Mg (2+), 1.02 eV for the Te vacancy (2+), 2.73 eV for Cd on Te (4+), 2.79 eV for Mg on Te (4+), 2.54 eV for Cd on Te (3+, spin 1/2), 2.13 eV for Cd on Te (2+), 3.26 eV for Mg on Te (3+, spin 1/2), 1.10 eV for Te on Cd (+, spin 1/2), 1.12 eV for Te on Mg (+, spin 1/2), 2.74 eV for Mg on Te (2+), 1.72 eV for interstitial Cd (+, spin 1/2), 2.41 eV for the Te vacancy (+, spin 1/2), 3.11 eV for Cd on Te (+, spin 1/2) and 3.82 eV for Mg on Te (+, spin 1/2). Where a defect costs more at a greater charge, by these energies it never takes that charge with the Fermi level in the gap. Interstitial Mg (2+) has 4 Te at 2.80 to 2.83 Å and 5 Cd at 3.37 to 3.40 Å.", "n-type limit: −0.14 eV, counted from the conduction-band bottom into the gap, and so inside the band. Only with the Fermi level there would the Cd vacancy (2−) cost nothing. By HSE06's edges that is too near the edge to tell whether n-type doping is hindered. This is with chemical potentials, counted from the elements at 0 K, of −1.03 eV for Mg, 0.00 eV for Cd and −1.03 eV for Te, in equilibrium with elemental Cd, solid CdTe from the Materials Project and solid MgTe from the Materials Project.", "In that growth, with the Fermi level at the conduction-band bottom, the formation energies, in the order in which the acceptors would pin it, are 0.29 eV for the Cd vacancy (2−), 0.38 eV for the Mg vacancy (2−), 1.34 eV for the Te vacancy (2−), 3.68 eV for Cd on Te (4−), 2.96 eV for Cd on Te (3−, spin 1/2), 2.10 eV for Cd on Te (2−), 4.96 eV for Mg on Te (4−), 3.73 eV for Mg on Te (3−, spin 1/2), 3.00 eV for Mg on Te (2−), 1.64 eV for the Te vacancy (−, spin 1/2), 1.75 eV for the Cd vacancy (−, spin 1/2), 3.54 eV for interstitial Te (2−), 1.84 eV for the Mg vacancy (−, spin 1/2), 1.90 eV for Cd on Te (−, spin 1/2), 3.10 eV for Mg on Te (−, spin 1/2) and 3.18 eV for interstitial Te (−, spin 1/2). Where a defect costs more at a greater charge, by these energies it never takes that charge with the Fermi level in the gap. Around the Cd vacancy (2−), its 4 nearest Te (at first 2.82 Å away) move about 0.3 Å inwards.", "Te on Mg (4+), Te on Mg (3+), Te on Cd (4+) and Te on Cd (3+) are left out, since each doesn't hold that charge here, and takes electrons from the valence band or from distant atoms. Whether a defect holds a charge was tested only in PBEsol or r²SCAN, so a state that is left out might be held with the Fermi level between r²SCAN's band edge and HSE06's. The p-type limit lies beyond r²SCAN's own band edge, so such a state could pin the Fermi level sooner. A hole or an electron in a wide orbital that is made of a band's own states is taken to move with that band's edge from r²SCAN to HSE06. The formation energies above include that change, which is 0.23 eV for the Mg vacancy (−, spin 1/2), 0.23 eV for the Cd vacancy (−, spin 1/2) and 0.33 eV for Mg on Te (4−)."]}, "run_times": {"this_property": ["Our DFT code, r²SCAN single point, 2 runs (10 atoms): 7 s (25 k-points) and 15 s (128 k-points) on 4 vCPUs (Intel Xeon Platinum 8488C).", "Our DFT code, r²SCAN single point with band energies, 3 runs (10 atoms): from 10 s (25 k-points, bands at 3 k-points) to 24 s (25 k-points, bands at 49 k-points) on 4 vCPUs, summing to 45 s.", "Our DFT code, HSE06 single point (10 atoms, 25 k-points): 37 s on 16 vCPUs (AMD EPYC).", "Our DFT code, r²SCAN DFPT Γ-point phonons, permittivity and Born charges with their ground state (10 atoms, 49 k-points, 200-point k-mesh for the density and further k-points of its own for the field's response): 3.2 min on 4 vCPUs (AMD EPYC 9R45).", "pydefect, finite-size charge corrections, 122 runs: 2 to 4 s each on 4 vCPUs, summing to 4.4 min.", "Its runs, timed or not, include those on the perfect crystal, and any on an element, but not those behind its hull of competing phases."]}}